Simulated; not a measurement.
{"formula": "NaCo(CO3)(SO4)", "space_group": "P1", "property": "band gap", "method": {"name": "HSE06, without phonons or spin–orbit coupling", "program": "dft", "known_error": "In our tests on 44 magnetic insulators of 3d metals, HSE06 missed the measured gap, mostly an edge of absorption, by 0.7 eV on average, and was usually too wide."}, "notes": ["Whether the gap is direct is judged in the zone of the magnetic cell, which is twice as large as the crystal's primitive cell and folds its bands.", "The remaining notes are on the crystal's structure and ground state.", "r²SCAN+U can choose the wrong magnetic order, or give one to a crystal that really has none.", "With a U, an order of the d orbitals can distort a crystal far more than it really does."], "caution": "The crystal's structure or ground state is in some doubt; see the notes after the results.", "values": {"band_gap_eV": 2.04, "gap_type": "direct", "least_direct_gap_eV": 2.04, "sizes_of_the_largest_moments_within_atomic_spheres_μB": {"Co": 2.19, "O": 0.14}}, "structure": {"cell": {"a": 4.978, "b": 6.392, "c": 9.38, "alpha": 98.38, "beta": 93.41, "gamma": 93.82}, "sites": [["Na", "1a", 0, 0, 0], ["Na", "1a", 0.4643, 0.5781, 0.6292], ["Co", "1a", 0.3847, 0.7002, 0.2014], ["Co", "1a", 0.9633, 0.2715, 0.5], ["C", "1a", 0.5133, 0.7485, 0.9626], ["C", "1a", 0.9063, 0.2765, 0.7491], ["S", "1a", 0.4413, 0.2406, 0.2809], ["S", "1a", 0.9135, 0.7499, 0.4237], ["O", "1a", 0.0412, 0.6651, 0.2909], ["O", "1a", 0.0427, 0.9554, 0.4894], ["O", "1a", 0.1357, 0.3144, 0.6936], ["O", "1a", 0.2647, 0.7037, 0.9874], ["O", "1a", 0.304, 0.0357, 0.215], ["O", "1a", 0.3181, 0.3254, 0.4155], ["O", "1a", 0.4115, 0.3892, 0.1738], ["O", "1a", 0.6012, 0.7694, 0.8446], ["O", "1a", 0.6204, 0.764, 0.3885], ["O", "1a", 0.6726, 0.7786, 0.0824], ["O", "1a", 0.7103, 0.2534, 0.6468], ["O", "1a", 0.7322, 0.2209, 0.3148], ["O", "1a", 0.8785, 0.2599, 0.8755], ["O", "1a", 0.9381, 0.6014, 0.5312]], "relaxed_in": "r²SCAN+U (U = 2.3 eV on Co)", "starting_structure": "a calculated one from the Materials Project"}, "ground_state": {"method": "r²SCAN+U", "program": "dft", "energy_above_hull_meV_per_atom": 82, "band_gap_eV": 1.06, "magnetic_order": "antiferromagnetic", "kind_of_order_is_decided_in_this_method": false}, "notes_on_the_results": {"notes": ["The remaining notes are on the crystal's structure and ground state.", "The crystal's relaxation began in space group P2_1 with 22 atoms in the primitive cell, and didn't keep that symmetry.", "Started from a learned potential's guess instead, DFT relaxes the crystal into another form, with space group P2_1 and 13.42 Å³ per atom, which is 7 meV per atom lower, and which the energy above the hull doesn't count."]}, "run_times": {"this_property": ["HSE06 single point with band energies (44 atoms, 20 k-points, bands at 7 k-points, spin-polarised): 5.7 min on 32 vCPUs (Intel Xeon)."]}}